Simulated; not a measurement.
{"material": "amorphous SiO₂/largely crystalline HfO₂ with an oxide layer of 50% Ca and 50% Na", "family": "dipole layers between amorphous silica and largely crystalline hafnia", "design": {"dopant": "Na", "codopant": "Ca", "share": 50}, "added_cations_1e14_per_cm2": {"Ca": 3.63, "Na": 3.63}, "method": "Learned potentials made this structure. NEP89 quenched the two films, and PET-MAD relaxed them, and then, with every mass set to 25 u, melted the middle of the stack at 5000 K, held it at 3200 K for 4.5 ps, cooled it to 1400 K in 9 ps and then to 100 K, and relaxed it. r²SCAN at 500 eV (PAW, Γ point, dipole correction) then relaxed it for up to 12 steps, towards 0.12 eV/Å. Atoms tagged 0 stayed where the potentials put them, and those tagged 2 moved as one body. The undoped stacks' and crystalline oxides' values were calculated beforehand in the DFT code, with the same PAW files. A threshold shift is the vacuum step of a blank, which is the same stack with a layer of HfO₂, less this stack's.", "check_against_measurements": "This method missed its check: for six elements, differences between mean shifts were 0.32 V off, where 0.25 was allowed and predicting no change gives 0.44. That supports a large change's direction, and not its size. The other quantities are unchecked. No measured shift was compared for Ca. No measured shift was compared for Na.", "limits": "There is no silicon channel, gate metal or fixed charge, and the layer was put at the interface by hand. The potentials have no explicit long-range electrostatics. PET-MAD's energies favour large dipoles more than r²SCAN's do, so it probably exaggerates differences between layers. The slab's free faces can set its gap. The melt's height is fixed by an assumed volume for each oxide, which the added thickness mostly repeats.", "note": "This is one small glass. Its step scatters from glass to glass by 0.6 to 1.2 V, depending on the layer, so only the mean of many is a prediction. A state's shares are as the DFT code divides it among the atoms, and another division would give other shares.", "zero_of_the_shifts": "The blank only adds HfO₂ to HfO₂, which should shift nothing, yet its vacuum step lies 0.26 ± 0.05 V from that of the stack with no layer, for an unknown cause. So the zero of these shifts is unsure by about that much, and those from the blank were mostly more negative than the measured ones.", "threshold_shift_of_all_cells_V": {"mean": -1.185, "standard_error": 0.087, "cells": 128, "mean_from_the_stack_with_no_layer": -0.92}, "r2SCAN": {"vacuum_step_hafnia_less_silica_eV": 0.655, "slab_gap_eV": 3.523, "highest_filled_state_shares": {"O": 0.94, "Si": 0.0, "Hf": 0.04, "Ca": 0.02, "Na": 0.0}, "lowest_empty_state_shares": {"O": 0.68, "Si": 0.24, "Hf": 0.01, "Ca": 0.01, "Na": 0.05}, "threshold_shift_V": -2.33, "largest_force_left_eV_per_angstrom": 0.057, "dopants": {"Ca": {"effective_coordination_number": 5.14, "oxygen_bond_angstrom": 2.363, "share_of_its_oxygens_on_Si": 0.24, "share_of_its_oxygens_on_Hf": 0.86}, "Na": {"effective_coordination_number": 3.98, "oxygen_bond_angstrom": 2.319, "share_of_its_oxygens_on_Si": 0.67, "share_of_its_oxygens_on_Hf": 0.56}}, "Si_O_Si_bridges": 43, "oxygens_on_one_Si": 10, "O_O_bonds": 0}, "structure_from_the_learned_potentials": {"cell_angstrom": [10.5, 10.5, 29.0], "elements": "O O O Si O O O Si Si Si O O O O Si O O O O O O O O O O Si Si O O O Si Si O Si O O Si O O O Si Si Si O Si O O Si O O O O O O O O Si O Si O O Si Si O Si O Si Si O Si O O O Hf O O Hf O O Hf O O O Hf O O Hf Hf Hf O O Hf Hf O O O Hf Hf O O O O O O O Hf O Hf Hf Hf O O O O O O O Hf O O Hf O O Hf O Hf O O O Hf Hf O Hf O O O O O O O O Hf Hf O O Ca Na Ca O Ca Na O O Na Na Ca O O", "tags": "10011101101011011000001010011010111000100000101001110010001011000011011122122111111212222111221121222212211112121222111122112111111121211222212111111111111111", "positions_angstrom": [[4.181, 0.372, 14.223], [8.244, 7.063, 5.425], [1.873, 1.411, 7.244], [6.372, 3.467, 13.364], [4.928, 8.609, 10.949], [2.466, 6.277, 10.398], [1.326, 9.439, 7.513], [6.431, 4.877, 10.773], [10.042, 2.685, 9.977], [7.905, 9.722, 8.72], [9.235, 1.768, 16.049], [9.821, 8.393, 6.703], [7.378, 7.854, 12.11], [3.238, 5.584, 12.786], [4.308, 3.884, 6.633], [2.685, 8.764, 12.461], [3.455, 3.863, 10.74], [9.495, 9.501, 9.05], [7.973, 9.884, 5.509], [5.726, 4.216, 5.91], [7.394, 2.097, 5.777], [3.8, 10.243, 7.738], [9.288, 9.703, 12.449], [7.485, 3.846, 7.826], [7.368, 5.733, 9.733], [7.238, 3.66, 6.213], [0.405, 1.994, 6.993], [0.983, 0.617, 12.245], [7.059, 4.392, 12.192], [1.698, 5.361, 7.98], [5.06, 0.677, 12.902], [2.68, 9.256, 8.361], [0.786, 3.096, 10.87], [3.523, 9.35, 11.257], [7.412, 3.002, 14.484], [7.784, 0.582, 7.839], [1.443, 4.853, 6.449], [3.001, 4.612, 5.939], [5.938, 3.448, 10.105], [8.394, 4.509, 5.435], [8.338, 4.94, 8.684], [3.43, 1.327, 7.634], [1.965, 6.646, 8.919], [0.536, 7.417, 8.976], [6.456, 8.978, 11.45], [4.382, 4.26, 8.237], [9.207, 4.078, 9.737], [0.031, 8.687, 8.106], [7.431, 8.528, 7.682], [9.33, 1.407, 10.78], [5.625, 2.168, 12.741], [3.921, 0.422, 11.712], [0.649, 3.451, 6.356], [0.347, 5.81, 5.646], [7.12, 9.642, 10.101], [4.195, 2.248, 6.546], [9.213, 5.822, 5.961], [9.158, 5.789, 7.588], [8.976, 2.616, 14.704], [9.852, 1.128, 6.113], [2.557, 9.619, 9.942], [3.792, 5.053, 14.258], [8.248, 0.815, 6.285], [3.086, 7.684, 8.3], [8.273, 8.459, 6.266], [10.147, 2.132, 8.389], [3.562, 5.428, 11.24], [4.431, 3.336, 9.553], [3.798, 1.894, 9.106], [9.841, 0.685, 12.193], [5.112, 5.809, 10.955], [6.258, 10.12, 12.625], [9.148, 1.139, 21.3], [5.225, 9.976, 22.0], [5.035, 6.264, 19.639], [3.951, 2.833, 23.198], [5.424, 6.296, 21.688], [5.298, 9.588, 19.854], [9.62, 8.097, 20.616], [9.638, 5.594, 16.16], [5.261, 4.364, 14.084], [0.58, 6.493, 17.233], [2.963, 5.712, 17.927], [2.844, 7.859, 22.944], [6.094, 0.52, 17.397], [1.056, 4.509, 21.505], [5.318, 2.763, 21.658], [7.778, 1.096, 22.836], [0.387, 6.505, 21.488], [7.852, 3.139, 18.659], [10.439, 4.016, 17.354], [2.224, 10.359, 13.734], [2.604, 4.512, 22.807], [3.405, 9.814, 23.393], [8.837, 3.959, 21.024], [7.39, 6.727, 20.658], [10.486, 2.707, 21.764], [6.687, 1.359, 18.974], [6.023, 8.244, 22.489], [6.873, 6.084, 23.185], [3.81, 4.416, 21.162], [6.338, 4.482, 21.281], [1.588, 9.223, 15.192], [8.738, 9.617, 22.798], [1.15, 8.454, 22.035], [8.385, 8.324, 13.982], [9.869, 5.693, 19.541], [9.68, 2.168, 18.162], [8.029, 5.1, 19.47], [7.999, 7.718, 22.359], [1.297, 1.29, 14.764], [9.147, 2.766, 23.317], [10.034, 8.994, 17.319], [1.473, 2.842, 23.37], [1.574, 6.267, 23.249], [1.128, 0.85, 21.829], [5.532, 4.703, 17.362], [5.948, 6.389, 16.394], [9.811, 4.017, 14.721], [1.615, 6.703, 19.868], [10.235, 9.946, 21.236], [3.878, 7.886, 21.286], [0.824, 9.951, 19.612], [4.3, 4.466, 18.882], [6.162, 0.153, 23.575], [0.637, 8.199, 18.744], [2.573, 8.618, 18.11], [2.603, 3.363, 18.639], [8.523, 0.556, 18.643], [4.218, 8.067, 19.175], [0.114, 10.475, 16.015], [0.337, 2.646, 19.726], [7.91, 4.41, 22.683], [0.83, 1.103, 17.505], [6.441, 1.035, 21.271], [6.966, 7.743, 15.234], [5.301, 7.908, 17.43], [6.672, 2.848, 23.166], [9.303, 6.142, 22.695], [3.828, 1.037, 21.322], [4.029, 6.124, 23.207], [1.221, 4.926, 18.704], [2.703, 1.232, 22.968], [5.22, 2.686, 19.543], [7.977, 5.891, 17.259], [2.459, 7.235, 16.255], [2.002, 2.801, 16.386], [1.039, 3.205, 13.265], [9.456, 1.826, 13.342], [7.697, 9.385, 17.133], [9.479, 7.973, 10.966], [2.603, 4.126, 14.737], [4.218, 6.32, 15.192], [4.561, 9.998, 16.307], [2.204, 1.476, 10.612], [2.204, 1.252, 19.418], [9.576, 6.881, 14.597], [8.858, 9.817, 15.158]]}, "structure_after_r2SCAN": {"cell_angstrom": [10.5, 10.5, 29.0], "elements": "O O O Si O O O Si Si Si O O O O Si O O O O O O O O O O Si Si O O O Si Si O Si O O Si O O O Si Si Si O Si O O Si O O O O O O O O Si O Si O O Si Si O Si O Si Si O Si O O O Hf O O Hf O O Hf O O O Hf O O Hf Hf Hf O O Hf Hf O O O Hf Hf O O O O O O O Hf O Hf Hf Hf O O O O O O O Hf O O Hf O O Hf O Hf O O O Hf Hf O Hf O O O O O O O O Hf Hf O O Ca Na Ca O Ca Na O O Na Na Ca O O", "tags": "10011101101011011000001010011010111000100000101001110010001011000011011122122111111212222111221121222212211112121222111122112111111121211222212111111111111111", "positions_angstrom": [[4.051, 0.477, 14.194], [8.244, 7.063, 5.425], [1.873, 1.411, 7.244], [6.153, 3.597, 13.386], [4.827, 8.703, 10.936], [2.407, 6.276, 10.396], [1.326, 9.439, 7.513], [6.369, 4.928, 10.755], [10.027, 2.728, 9.961], [7.905, 9.722, 8.72], [9.04, 2.029, 15.996], [9.821, 8.393, 6.703], [7.245, 7.954, 12.097], [3.163, 5.666, 12.742], [4.308, 3.884, 6.633], [2.57, 8.892, 12.483], [3.428, 3.879, 10.731], [9.495, 9.501, 9.05], [7.973, 9.884, 5.509], [5.726, 4.216, 5.91], [7.394, 2.097, 5.777], [3.8, 10.243, 7.738], [9.072, 9.88, 12.392], [7.485, 3.846, 7.826], [7.35, 5.732, 9.718], [7.238, 3.66, 6.213], [0.405, 1.994, 6.993], [0.822, 0.687, 12.23], [6.887, 4.511, 12.23], [1.698, 5.361, 7.98], [4.93, 0.789, 12.88], [2.68, 9.256, 8.361], [0.765, 3.144, 10.855], [3.426, 9.435, 11.277], [7.205, 3.112, 14.474], [7.784, 0.582, 7.839], [1.443, 4.853, 6.449], [3.001, 4.612, 5.939], [5.924, 3.472, 10.106], [8.394, 4.509, 5.435], [8.338, 4.94, 8.684], [3.43, 1.327, 7.634], [1.965, 6.646, 8.919], [0.536, 7.417, 8.976], [6.355, 9.084, 11.419], [4.382, 4.26, 8.237], [9.236, 4.131, 9.72], [0.031, 8.687, 8.106], [7.431, 8.528, 7.682], [9.229, 1.519, 10.744], [5.432, 2.303, 12.722], [3.821, 0.518, 11.67], [0.649, 3.451, 6.356], [0.347, 5.81, 5.646], [7.055, 9.69, 10.059], [4.195, 2.248, 6.546], [9.213, 5.822, 5.961], [9.158, 5.789, 7.588], [8.792, 2.842, 14.634], [9.852, 1.128, 6.113], [2.492, 9.646, 9.926], [3.619, 5.255, 14.281], [8.248, 0.815, 6.285], [3.086, 7.684, 8.3], [8.273, 8.459, 6.266], [10.147, 2.132, 8.389], [3.52, 5.448, 11.221], [4.417, 3.34, 9.563], [3.798, 1.894, 9.106], [9.691, 0.838, 12.184], [5.042, 5.861, 10.859], [6.151, 10.26, 12.567], [8.766, 1.552, 21.25], [4.842, 10.388, 21.951], [4.65, 6.693, 19.607], [3.569, 3.246, 23.149], [5.042, 6.709, 21.638], [4.92, 10.021, 19.785], [9.251, 8.5, 20.56], [9.369, 5.892, 16.104], [5.036, 4.46, 14.131], [0.251, 6.843, 17.16], [2.61, 6.046, 17.892], [2.462, 8.271, 22.895], [5.781, 0.968, 17.323], [0.674, 4.922, 21.456], [4.936, 3.176, 21.608], [7.396, 1.509, 22.787], [0.004, 6.918, 21.438], [7.553, 3.499, 18.6], [10.135, 4.336, 17.281], [2.064, 10.529, 13.738], [2.222, 4.925, 22.758], [3.023, 10.226, 23.344], [8.459, 4.37, 20.974], [7.029, 7.11, 20.606], [10.104, 3.12, 21.715], [6.349, 1.753, 18.938], [5.641, 8.657, 22.44], [6.49, 6.496, 23.136], [3.428, 4.829, 21.113], [5.956, 4.894, 21.231], [1.353, 9.453, 15.175], [8.356, 10.03, 22.749], [0.768, 8.866, 21.986], [8.162, 8.603, 13.962], [9.492, 6.068, 19.446], [9.361, 2.508, 18.113], [7.655, 5.474, 19.412], [7.617, 8.13, 22.31], [1.216, 1.544, 14.711], [8.765, 3.179, 23.268], [9.709, 9.378, 17.268], [1.091, 3.255, 23.321], [1.192, 6.68, 23.199], [0.746, 1.263, 21.78], [5.302, 5.16, 17.467], [5.706, 6.786, 16.41], [9.582, 4.261, 14.622], [1.237, 7.082, 19.813], [9.853, 10.359, 21.187], [3.496, 8.299, 21.237], [0.47, 10.329, 19.576], [3.948, 4.864, 18.89], [5.78, 0.566, 23.526], [0.296, 8.582, 18.703], [2.228, 8.992, 18.04], [2.268, 3.725, 18.625], [8.185, 0.919, 18.612], [3.86, 8.482, 19.14], [-0.089, 10.774, 15.986], [-0.022, 3.052, 19.667], [7.528, 4.822, 22.634], [0.55, 1.439, 17.475], [6.059, 1.448, 21.222], [6.723, 8.14, 15.231], [4.934, 8.288, 17.374], [6.29, 3.261, 23.117], [8.92, 6.555, 22.646], [3.446, 1.45, 21.273], [3.647, 6.537, 23.157], [0.858, 5.267, 18.686], [2.321, 1.645, 22.919], [4.882, 3.082, 19.492], [7.71, 6.246, 17.156], [2.212, 7.492, 16.236], [1.723, 3.117, 16.413], [0.897, 3.426, 13.282], [9.321, 2.025, 13.296], [7.406, 9.885, 16.988], [9.49, 8.062, 11.114], [2.357, 4.436, 14.773], [4.045, 6.564, 15.138], [4.156, 10.382, 16.428], [2.124, 1.513, 10.597], [1.86, 1.631, 19.414], [9.339, 7.15, 14.508], [8.687, 10.152, 15.039]]}, "run_times": ["melt and quench of 2 cells with the learned potential PET-MAD, 64 runs (158 atoms): 2,185 to 5,118 s each on 4 vCPUs (AMD EPYC, Intel Xeon).", "r²SCAN relaxation, 128 runs (158 atoms): 114 to 1,376 s each on 16 vCPUs (AMD EPYC, Intel Xeon).", "HSE06 single point, 4 runs (158 atoms): 381 to 628 s each on 16 vCPUs (AMD EPYC)."]}